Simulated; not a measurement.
{"formula": "CsPbBr3", "space_group": "Pnma", "property": "an insulator's quasiparticle gap, as photoemission measures it", "method": {"name": "G₀W₀, starting from the crystal as relaxed in r²SCAN+rVV10", "program": "dft", "settings": {"start": "r²SCAN"}, "as_run": ["G₀W₀ from r²SCAN, by the DFT code, on the structure that r²SCAN+rVV10 relaxed in the DFT code, with the screening's full dependence on frequency and without spin–orbit coupling or phonons."], "by_quantity": ["band gap, least direct gap: G₀W₀ from r²SCAN"], "in_general": "One step of many-body perturbation theory corrects a starting functional's band edges for screened exchange and correlation. Excitons, phonons and spin–orbit coupling, which usually lower absorption edges, are left out. Started from r²SCAN it averaged 0.1 eV above 24 simple solids' measured gaps, and started from HSE06 0.3, scattering by 0.2. From r²SCAN, shallow filled d levels left gaps too narrow, by 1.4 eV in CuCl and 0.5 in ZnO, probably partly because our basis is incomplete. The DFT code calculates the quasiparticle levels. Our own scripts extrapolate them in plane waves and k-points, interpolate the corrections onto the crystal's denser bands, and for heavy atoms may estimate spin–orbit coupling from its effect in r²SCAN."}, "notes": ["G₀W₀ from r²SCAN, by the DFT code, on the structure that r²SCAN+rVV10 relaxed in the DFT code, with the screening's full dependence on frequency and without spin–orbit coupling or phonons."], "structure": {"cell": {"a": 8.434, "b": 11.736, "c": 7.909}, "sites": [["Cs", "4c", 0.0727, 0.25, 0.4746], ["Pb", "4a", 0, 0, 0], ["Br", "4c", 0.4958, 0.25, 0.57], ["Br", "8d", 0.196, 0.5362, 0.6891]], "relaxed_in": "r²SCAN+rVV10", "starting_structure": "a measured one from the Crystallography Open Database"}, "values": {"band_gap_by_G₀W₀_from_r²SCAN_in_eV": 3.67, "least_direct_gap_by_G₀W₀_from_r²SCAN_in_eV": 3.67, "excess_of_the_least_direct_gap_over_the_band_gap_by_G₀W₀_from_r²SCAN_in_eV": 0}, "notes_on_the_results": {"notes": ["Band gap by G₀W₀: 3.67 eV, direct, at Γ.", "In r²SCAN without rVV10, G₀W₀'s two edge states lie 2.37 eV apart. With bare exact exchange in place of r²SCAN's exchange and correlation they would lie 7.5 eV apart, so screening takes back 3.8 eV. The quasiparticles' weights Z are 0.79 at the top and 0.81 at the bottom.", "Convergence: 8 k-points, with the screening and the empty bands cut off at 100 eV, give an unconverged 3.31 eV. Extrapolating the mesh, from 4 and 8 points, changes that by +0.02 eV. Extrapolating the basis, by runs with harder PAW files and cutoffs of up to 260 eV on a coarser mesh, and by a remainder that is fitted to higher cutoffs in small cells, changes it by +0.34 eV. The numerical error is about ±0.07 eV, mostly from the basis.", "Spin–orbit coupling narrows r²SCAN's gap by 1.11 eV, and with its effect on each edge G₀W₀ would give about 2.56 eV."], "on_the_method": {"caveats": ["The numerical error is about ±0.07 eV, mostly from the basis."], "uncertainty_of_the_calculation": {"band gap": "0.07 eV"}}}, "run_times": {"this_calculation": ["G₀W₀@r²SCAN quasiparticle energies with their ground state, 4 runs (20 atoms): from 2.9 min (1 k-point, 2,077 bands, 105 eV screening cutoff) to 8.8 min (8 k-points, 1,866 bands, 100 eV screening cutoff) on 16 vCPUs (AMD EPYC), summing to 25 min.", "G₀W₀@r²SCAN quasiparticle energies with their ground state (20 atoms, 1 k-point, 1,866 bands, 100 eV screening cutoff): 3.4 min on 4 vCPUs (AMD EPYC).", "G₀W₀@r²SCAN quasiparticle energies with their ground state (20 atoms, 1 k-point, 7,616 bands, 260 eV screening cutoff): 22 min on 60 vCPUs (AMD EPYC).", "r²SCAN+rVV10 single point with band energies (20 atoms, 18 k-points, bands at 1 k-point): 21 s on 4 vCPUs (AMD EPYC).", "r²SCAN single point (20 atoms, 18 k-points): 10 s on 4 vCPUs (AMD EPYC).", "r²SCAN single point (20 atoms, 72 k-points): 16 s on 16 vCPUs (Intel Xeon).", "r²SCAN single point with band energies (20 atoms, 18 k-points, bands at 47 k-points): 32 s on 16 vCPUs (Intel Xeon).", "r²SCAN single point with band energies (20 atoms, 18 k-points, bands at 4 k-points): 13 s on 4 vCPUs (AMD EPYC).", "r²SCAN+SOC single point with band energies (20 atoms, 18 k-points, with a search for the band edges over many further k-points): 11 min on 16 vCPUs (AMD EPYC).", "Together these used 32 vCPU-hours."]}}